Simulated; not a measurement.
{"formula": "Sb2Te2Se", "space_group": "R-3m", "property": "sound and Debye temperature", "units": {"longitudinal speed of sound": "km/s", "transverse speed of sound": "km/s", "Debye temperature": "K"}, "notes": ["The starting structure is a measured one from the Crystallography Open Database, with 5 atoms in the primitive cell.", "A method without structure_from relaxed the crystal itself. Its time sums all of its runs on this crystal, with any search of magnetic orders. A method with structure_from starts from that ground state, whose runs its time leaves out, and so does one with relaxed_again_from, which then relaxes the crystal by its own method. Runs on elements and free atoms, which many crystals share, are mostly left out too. Machines differ, so like runs' times can differ severalfold. K-points are counted before symmetry."], "calculated": {"the local density approximation": [{"method": "LDA, from the elastic constants", "program": "our DFT code", "structure_from": "LDA", "calculation": "Christoffel's equation for sound", "notes": ["LDA has no long-range dispersion forces, so any speed that rests on contacts between neutral layers, chains or molecules is unsure."], "values": {"longitudinal speed of sound": 3.42, "transverse speed of sound": 1.99, "Debye temperature": 207}, "vCPU_hours": 1.2, "longest_run": "Our DFT code, LDA relaxation in a fixed cell for the elastic constants (5 atoms, 16×16×16 k-mesh, 5 steps): 61 s on 16 vCPUs (AMD EPYC)"}], "GGAs": [{"method": "AM05, from the elastic constants", "program": "VASP 6.6.1", "structure_from": "AM05", "calculation": "Christoffel's equation for sound", "notes": ["AM05 has no long-range dispersion forces, so any speed that rests on contacts between neutral layers, chains or molecules is unsure."], "values": {"longitudinal speed of sound": 2.66, "transverse speed of sound": 1.62, "Debye temperature": 160}}, {"method": "PBE, from the elastic constants", "program": "our DFT code", "structure_from": "PBE", "calculation": "Christoffel's equation for sound", "notes": ["PBE has no long-range dispersion forces, so any speed that rests on contacts between neutral layers, chains or molecules is unsure."], "values": {"longitudinal speed of sound": 2.18, "transverse speed of sound": 1.33, "Debye temperature": 111}, "vCPU_hours": 1.3, "longest_run": "Our DFT code, PBE relaxation in a fixed cell for the elastic constants (5 atoms, 16×16×16 k-mesh, 4 steps): 77 s on 16 vCPUs (AMD EPYC)"}, {"method": "PBEsol, from the elastic constants", "program": "our DFT code", "structure_from": "PBEsol", "calculation": "Christoffel's equation for sound", "notes": ["PBEsol has no long-range dispersion forces, so any speed that rests on contacts between neutral layers, chains or molecules is unsure."], "values": {"longitudinal speed of sound": 3.17, "transverse speed of sound": 1.87, "Debye temperature": 192}, "vCPU_hours": 1.7, "longest_run": "Our DFT code, PBEsol relaxation in a fixed cell for the elastic constants (5 atoms, 16×16×16 k-mesh, 5 steps): 2.6 min on 16 vCPUs (Intel Xeon)"}], "GGAs with dispersion forces": [{"method": "BEEF-vdW, from the elastic constants", "program": "VASP 6.6.1", "structure_from": "BEEF-vdW", "calculation": "Christoffel's equation for sound", "values": {"longitudinal speed of sound": 2.33, "transverse speed of sound": 1.44, "Debye temperature": 129}}, {"method": "optB86b-vdW, from the elastic constants", "program": "VASP 6.6.1", "structure_from": "optB86b-vdW", "calculation": "Christoffel's equation for sound", "values": {"longitudinal speed of sound": 3.18, "transverse speed of sound": 1.87, "Debye temperature": 190}}, {"method": "optB88-vdW, from the elastic constants", "program": "VASP 6.6.1", "structure_from": "optB88-vdW", "calculation": "Christoffel's equation for sound", "values": {"longitudinal speed of sound": 3.11, "transverse speed of sound": 1.8, "Debye temperature": 181}}, {"method": "PBE+D3, from the elastic constants", "program": "our DFT code", "structure_from": "PBE+D3", "calculation": "Christoffel's equation for sound", "values": {"longitudinal speed of sound": 3.33, "transverse speed of sound": 1.97, "Debye temperature": 202}, "vCPU_hours": 1.4, "longest_run": "Our DFT code, PBE+D3 relaxation in a fixed cell for the elastic constants (5 atoms, 16×16×16 k-mesh, 5 steps): 2.1 min on 16 vCPUs (Intel Xeon)"}, {"method": "rev-vdW-DF2, from the elastic constants", "program": "VASP 6.6.1", "structure_from": "rev-vdW-DF2", "calculation": "Christoffel's equation for sound", "values": {"longitudinal speed of sound": 3.18, "transverse speed of sound": 1.87, "Debye temperature": 190}}, {"method": "revPBE+D3, from the elastic constants", "program": "our DFT code", "structure_from": "revPBE+D3", "calculation": "Christoffel's equation for sound", "values": {"longitudinal speed of sound": 3.54, "transverse speed of sound": 2.09, "Debye temperature": 215}, "vCPU_hours": 1.8, "longest_run": "Our DFT code, revPBE+D3 relaxation in a fixed cell for the elastic constants (5 atoms, 16×16×16 k-mesh, 4 steps): 2.3 min on 16 vCPUs (Intel Xeon)"}, {"method": "rVV10, from the elastic constants", "program": "VASP 6.6.1", "structure_from": "rVV10", "calculation": "Christoffel's equation for sound", "values": {"longitudinal speed of sound": 3.16, "transverse speed of sound": 1.81, "Debye temperature": 182}}, {"method": "vdW-DF-cx, from the elastic constants", "program": "VASP 6.6.1", "structure_from": "vdW-DF-cx", "calculation": "Christoffel's equation for sound", "values": {"longitudinal speed of sound": 3.3, "transverse speed of sound": 1.93, "Debye temperature": 198}}, {"method": "vdW-DF2, from the elastic constants", "program": "VASP 6.6.1", "structure_from": "vdW-DF2", "calculation": "Christoffel's equation for sound", "values": {"longitudinal speed of sound": 2.7, "transverse speed of sound": 1.56, "Debye temperature": 147}}, {"method": "vdW-DF3-opt2, from the elastic constants", "program": "VASP 6.6.1", "structure_from": "vdW-DF3-opt2", "calculation": "Christoffel's equation for sound", "values": {"longitudinal speed of sound": 3.24, "transverse speed of sound": 1.9, "Debye temperature": 193}}], "meta-GGAs": [{"method": "LAK, from the elastic constants", "program": "VASP 6.6.1", "structure_from": "LAK", "calculation": "Christoffel's equation for sound", "notes": ["LAK has no long-range dispersion forces, so any speed that rests on contacts between neutral layers, chains or molecules is unsure."], "values": {"longitudinal speed of sound": 2.82, "transverse speed of sound": 1.54, "Debye temperature": 148}}, {"method": "MS2, from the elastic constants", "program": "VASP 6.6.1", "structure_from": "MS2", "calculation": "Christoffel's equation for sound", "notes": ["MS2 has no long-range dispersion forces, so any speed that rests on contacts between neutral layers, chains or molecules is unsure."], "values": {"longitudinal speed of sound": 2.79, "transverse speed of sound": 1.71, "Debye temperature": 172}}, {"method": "OFR2, from the elastic constants", "program": "VASP 6.6.1", "structure_from": "OFR2", "calculation": "Christoffel's equation for sound", "notes": ["OFR2 has no long-range dispersion forces, so any speed that rests on contacts between neutral layers, chains or molecules is unsure."], "values": {"longitudinal speed of sound": 2.92, "transverse speed of sound": 1.71, "Debye temperature": 172}}, {"method": "r²SCAN+D3, from the elastic constants", "program": "our DFT code", "structure_from": "r²SCAN+D3", "calculation": "Christoffel's equation for sound", "values": {"longitudinal speed of sound": 3.04, "transverse speed of sound": 1.8, "Debye temperature": 181}, "vCPU_hours": 3.6, "longest_run": "Our DFT code, r²SCAN+D3 relaxation in a fixed cell for the elastic constants (5 atoms, 16×16×16 k-mesh, 6 steps): 5.7 min on 16 vCPUs (AMD EPYC)"}, {"method": "r²SCAN+D4, from the elastic constants", "program": "our DFT code", "structure_from": "r²SCAN+D4", "calculation": "Christoffel's equation for sound", "values": {"longitudinal speed of sound": 2.94, "transverse speed of sound": 1.74, "Debye temperature": 173}, "vCPU_hours": 2.0, "longest_run": "Our DFT code, r²SCAN+D4 relaxation in a fixed cell for the elastic constants (5 atoms, 16×16×16 k-mesh, 4 steps): 2.1 min on 16 vCPUs (AMD EPYC)"}, {"method": "r²SCAN+rVV10, from the elastic constants", "program": "our DFT code", "structure_from": "r²SCAN+rVV10", "calculation": "Christoffel's equation for sound", "values": {"longitudinal speed of sound": 3.05, "transverse speed of sound": 1.8, "Debye temperature": 181}, "vCPU_hours": 3.4, "longest_run": "Our DFT code, r²SCAN+rVV10 relaxation in a fixed cell for the elastic constants (5 atoms, 16×16×16 k-mesh, 4 steps): 3.5 min on 16 vCPUs (Intel Xeon)"}, {"method": "r²SCAN, from the elastic constants", "program": "our DFT code", "structure_from": "r²SCAN", "calculation": "Christoffel's equation for sound", "notes": ["r²SCAN has no long-range dispersion forces, so any speed that rests on contacts between neutral layers, chains or molecules is unsure."], "values": {"longitudinal speed of sound": 2.62, "transverse speed of sound": 1.55, "Debye temperature": 146}, "vCPU_hours": 4.1, "longest_run": "Our DFT code, r²SCAN relaxation in a fixed cell for the elastic constants (5 atoms, 16×16×16 k-mesh, 4 steps): 5.3 min on 16 vCPUs (AMD EPYC)"}, {"method": "r²SCAN, from the elastic constants", "program": "VASP 6.6.1", "structure_from": "r²SCAN", "calculation": "Christoffel's equation for sound", "notes": ["r²SCAN has no long-range dispersion forces, so any speed that rests on contacts between neutral layers, chains or molecules is unsure."], "values": {"longitudinal speed of sound": 2.7, "transverse speed of sound": 1.57, "Debye temperature": 149}}, {"method": "SCAN, from the elastic constants", "program": "VASP 6.6.1", "structure_from": "SCAN", "calculation": "Christoffel's equation for sound", "notes": ["SCAN has no long-range dispersion forces, so any speed that rests on contacts between neutral layers, chains or molecules is unsure."], "values": {"longitudinal speed of sound": 2.75, "transverse speed of sound": 1.62, "Debye temperature": 158}}], "hybrid functionals": [{"method": "HSE06+D3, from the polycrystal's moduli", "program": "our DFT code", "structure_from": "HSE06+D3", "calculation": "small strains in HSE06", "notes": ["Our DFT code strained the relaxed crystal in HSE06+D3. Its stresses aren't corrected for its coarse k-mesh, since r²SCAN may not hold this insulator's state."], "values": {"Debye temperature": 181}, "vCPU_hours": 0.29, "longest_run": "Our DFT code, HSE06+D3 relaxation in a fixed cell for the elastic constants (5 atoms, 64 k-points, 5 steps): 17 s on 16 vCPUs (AMD EPYC)"}, {"method": "HSEsol, from the polycrystal's moduli", "program": "our DFT code", "structure_from": "HSEsol", "calculation": "small strains in a hybrid", "caution": "Some of these results are doubtful; see the notes after them.", "values": {"Debye temperature": 173}, "vCPU_hours": 5.4, "longest_run": "Our DFT code, HSEsol relaxation in a fixed cell for the elastic constants (5 atoms, 64 k-points, 5 steps): 2.8 min on 16 vCPUs (AMD EPYC)", "notes_on_the_results": {"notes": ["Our DFT code strained the relaxed crystal in HSEsol. Its stresses aren't corrected for its coarse k-mesh, since r²SCAN's gap is so narrow that a strain may close it."]}}, {"method": "PBE0, from the polycrystal's moduli", "program": "our DFT code", "structure_from": "PBE0", "calculation": "small strains in a hybrid", "notes": ["Our DFT code strained the relaxed crystal in PBE0. Its stresses are corrected for a coarse k-mesh by runs of r²SCAN.", "Those differ slightly, which adds to the error of any difference between the runs, and can by itself fail a check."], "values": {"Debye temperature": 140}, "vCPU_hours": 3.6, "longest_run": "Our DFT code, r²SCAN relaxation in a fixed cell for the elastic constants (5 atoms, 16×16×16 k-mesh, 5 steps): 2.2 min on 16 vCPUs (AMD EPYC)"}, {"method": "r²SCAN0, from the polycrystal's moduli", "program": "our DFT code", "structure_from": "r²SCAN0", "calculation": "small strains in a hybrid", "notes": ["Our DFT code strained the relaxed crystal in r²SCAN0. Its stresses are corrected for a coarse k-mesh by runs of r²SCAN.", "Those differ slightly, which adds to the error of any difference between the runs, and can by itself fail a check."], "values": {"Debye temperature": 155}, "vCPU_hours": 3.6, "longest_run": "Our DFT code, r²SCAN relaxation in a fixed cell for the elastic constants (5 atoms, 16×16×16 k-mesh, 4 steps): 2.3 min on 16 vCPUs (AMD EPYC)"}, {"method": "r²SCANh, from the polycrystal's moduli", "program": "our DFT code", "structure_from": "r²SCANh", "calculation": "small strains in a hybrid", "notes": ["Our DFT code strained the relaxed crystal in r²SCANh. Its stresses are corrected for a coarse k-mesh by runs of r²SCAN.", "Those differ slightly, which adds to the error of any difference between the runs, and can by itself fail a check."], "values": {"Debye temperature": 158}, "vCPU_hours": 2.7, "longest_run": "Our DFT code, r²SCAN relaxation in a fixed cell for the elastic constants (5 atoms, 16×16×16 k-mesh, 4 steps): 1.7 min on 16 vCPUs (AMD EPYC)"}]}, "without_a_value": [{"methods": ["small strains in a hybrid, on B3LYP in our DFT code"], "why": "It ran, and gave no value of this that we count. Its report says: Hill's mean would give a bulk modulus of 6.0 GPa and a shear modulus of 4.4 GPa. Those may be far off, and don't count as results, since the strain ε₃ costs too little to tell whether the crystal is mechanically stable."}, {"methods": ["Christoffel's equation for sound, on RPBE in our DFT code"], "why": "It ran, and gave no value of this that we count. Its report says: Hill's mean would give a bulk modulus of 7.5 GPa and a shear modulus of 4.9 GPa. Those may be far off, and don't count as results, since the strain ε₄ costs too little to tell whether the crystal is mechanically stable."}, {"methods": ["Christoffel's equation for sound, on revPBE in our DFT code"], "why": "It ran, and gave no value of this that we count. Its report says: Hill's mean would give a bulk modulus of 6.2 GPa and a shear modulus of 4.5 GPa. Those may be far off, and don't count as results, since the strain ε₃ costs too little to tell whether the crystal is mechanically stable."}, {"methods": ["Christoffel's equation for sound, on BLYP in our DFT code"], "why": "It ran, and gave no value of this that we count. Its report says: No moduli are given, since the strain ε₃ costs too little to tell whether the crystal is mechanically stable."}]}